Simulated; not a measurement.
{"formula": "C7H9Cl4Hg2NO", "space_group": "P-1", "property": "surface energy and band edges", "of": {"face": "(0 1 0)", "termination": "H (out of CNH2), with H at 0.19 Å, C (out of 3 C) at 0.97 Å, half a plane of C at 1.07 Å, H at 1.52 Å, H at 1.60 Å, CH at 2.13 Å, half a plane of C at 2.32 Å, 2 C (out of 3 C) at 2.47 Å, H at 2.60 Å, CNH (out of CNH2) at 3.39 Å and O at 3.54 Å beneath it as cut"}, "method": {"name": "r²SCAN+rVV10 on a slab, with HSE06 for the band edges that are marked so", "program": "dft", "known_error": "In our tests on ten faces, ionisation energies were on average 0.4 eV off in HSE06 and 0.8 in r²SCAN, and up to 1.1 and 1.7 too low (MgO), and seven faces' affinities 0.3 and 0.4 eV off on average, and up to 0.9 and 1.2; the surface energy is untested."}, "notes": ["Layers, chains or molecules can stay where the learned potential left them, with forces under the limit, so the outer atoms' moves are unsure.", "The cut isn't flat, but goes round some atoms.", "The cut breaks no bond between nearest neighbours.", "The slab is bare and stoichiometric. A learned potential (PET-OMat) chose its cut and starting positions, from which r²SCAN+rVV10 relaxed it, with its middle held. A reconstruction may have been missed.", "The values leave out spin–orbit coupling.", "The remaining notes are on the crystal's structure and ground state.", "The gap in r²SCAN+rVV10 is typically 20 to 30% too narrow, by our tests."], "structure": {"cell": {"a": 7.367, "b": 9.484, "c": 9.542, "alpha": 77.06, "beta": 78.83, "gamma": 87.79}, "sites": [["N", "2i", 0.2197, 0.1885, 0.0246], ["H", "2i", 0.0562, -0.0098, 0.3533], ["H", "2i", 0.0622, 0.1815, 0.2965], ["H", "2i", 0.1721, 0.8368, 0.1847], ["H", "2i", 0.2529, 0.8167, 0.9243], ["H", "2i", 0.2873, 0.2806, 0.8039], ["H", "2i", 0.3044, 0.0455, 0.7283], ["H", "2i", 0.279, 0.0979, 0.4628], ["H", "2i", 0.3885, 0.9812, 0.35], ["H", "2i", 0.5165, 0.7516, 0.6744], ["Hg", "2i", 0.2312, 0.5158, 0.5508], ["Hg", "2i", 0.2564, 0.3931, 0.0773], ["C", "2i", 0.1411, 0.0826, 0.2877], ["C", "2i", 0.1855, 0.0679, 0.1322], ["C", "2i", 0.1982, 0.9327, 0.0971], ["C", "2i", 0.2423, 0.9218, 0.9521], ["C", "2i", 0.2617, 0.1793, 0.8836], ["C", "2i", 0.2723, 0.0479, 0.8433], ["C", "2i", 0.3167, 0.0844, 0.3501], ["O", "2i", 0.4331, 0.2001, 0.2617], ["Cl", "2i", 0.0487, 0.307, 0.5583], ["Cl", "2i", 0.1394, 0.5649, 0.8192], ["Cl", "2i", 0.3667, 0.5805, 0.1622], ["Cl", "2i", 0.465, 0.7026, 0.4661]], "relaxed_in": "r²SCAN+rVV10", "starting_structure": "a measured one from the Crystallography Open Database", "slab": {"atoms": 144, "thickness_A": 27.7, "surface_cell": {"a": 7.37, "b": 9.54, "gamma": 101.2}}}, "values": {"surface_energy_J_per_m2": 0.19, "ionisation_energy_eV": 5.31, "electron_affinity_eV": 2.04, "ionisation_energy_hse06_eV": 5.8, "electron_affinity_hse06_eV": 1.67, "gap_at_face_eV": 3.28, "tensile_surface_stress_averaged_over_directions_N_per_m": 0.0, "outer_atoms_move_out_from_slab_middle_A": {"H": -0.19}}, "ground_state": {"method": "r²SCAN+rVV10", "program": "dft", "energy_above_hull_meV_per_atom": 179, "magnetic_order": "none"}, "notes_on_the_results": {"notes": ["Another cut of this face gives 0.34 J/m²."]}, "run_times": {"this_property": ["The learned potential PET-OMat, first guess at the structure, which DFT may not use (48 atoms): 13 s on 4 vCPUs (Intel Xeon).", "The learned potential PET-OMat, screening and relaxations of candidate slabs, 4 runs: from 3.8 min (at most 128 atoms, 1 face) to 25 min (at most 128 atoms, 10 faces) on 16 vCPUs, summing to 42 min.", "r²SCAN+rVV10 relaxation in a fixed cell, 10 runs (cell with vacuum): from 92 s (96 atoms, 4 k-points, 18 steps) to 11 min (240 atoms, 4 k-points, 23 steps) on 16 vCPUs, summing to 36 min.", "r²SCAN+rVV10 single point, 18 runs: from 9 s (48 atoms, 20 k-points) to 91 s (240 atoms, 4 k-points, cell with vacuum) on 16 vCPUs, summing to 9.9 min.", "r²SCAN+rVV10 single point with band energies, 7 runs: from 8 s (48 atoms, 12 k-points, bands at 1 k-point) to 6.8 min (240 atoms, 4 k-points, bands at 14 k-points, cell with vacuum) on 16 vCPUs, summing to 13 min.", "HSE06 single point with band energies (48 atoms, 12 k-points, bands at 2 k-points): 69 s on 32 vCPUs (AMD EPYC).", "HSE06 single point, 5 runs (cell with vacuum): from 91 s to 2.7 min (both of those: 96 atoms, 4 k-points) on 16 vCPUs, summing to 9.7 min.", "Together these used 30 vCPU-hours.", "These runs were for 5 cuts of its faces together."]}}